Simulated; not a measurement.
{"formula": "YCoGa4", "space_group": "Cmcm", "property": "Bader charges", "method": {"name": "r²SCAN, with Bader's analysis of the density", "program": "our DFT code", "known_error": "In our tests on over 100 crystals, our DFT code's and VASP's mean charges of an element differed by 0.01 e in the median, and by about 0.3 e at most, in perchlorates, where our DFT code's match a calculation with all the electrons."}, "notes": ["Sites are numbered by element in the order of the structure's list, and are given only where an element's atoms differ by 0.05 e or more.", "A Bader charge is not an oxidation state: in a salt it's usually smaller, and in an alloy it also counts how the atoms share the space.", "Our own script averages the atoms' charges, and gives any maximum of the density on a bond between two like atoms of a non-metal or metalloid to those atoms.", "Electrons between the atoms, as in an electride, count as an atom's unless the density has a maximum there.", "The remaining notes are on the crystal's structure and ground state.", "r²SCAN puts the magnetic metals Cr, Fe and Co too low in energy beside many of their compounds, so one that has been made can seem unstable, most of all where that element is among its competing phases."], "values": {"mean_charges_e": {"Y": 1.62, "Co": -0.72, "Ga": -0.22}, "charges_of_unlike_sites_e": {"Ga1": -0.45, "Ga2": -0.22, "Ga3": -0.11}, "mean_basin_volumes_Å3": {"Y": 15.4, "Co": 14.4, "Ga": 17.6}}, "structure": {"cell": {"a": 4.059, "b": 15.399, "c": 6.42}, "sites": [["Y", "4c", 0, 0.381, 0.25], ["Co", "4c", 0, 0.7231, 0.25], ["Ga", "4a", 0, 0, 0], ["Ga", "4c", 0, 0.5738, 0.25], ["Ga", "8f", 0, 0.1886, 0.0513]], "relaxed_in": "r²SCAN", "starting_structure": "a calculated one from the Alexandria database"}, "ground_state": {"method": "r²SCAN", "program": "our DFT code", "energy_above_hull_meV_per_atom": 18, "magnetic_order": "none"}, "run_times": {"this_property": ["Our DFT code, r²SCAN single point with Bader charges (12 atoms, 480 k-points): 20 s on 16 vCPUs (AMD EPYC)."]}}